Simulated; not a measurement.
{"formula": "K3Ag3Bi2", "space_group": "R-3m", "property": "Bader charges", "method": {"name": "r²SCAN+rVV10, with Bader's analysis of the density", "program": "our DFT code", "known_error": "In our tests on over 100 crystals, our DFT code's and VASP's mean charges of an element differed by 0.01 e in the median, and by about 0.3 e at most, in perchlorates, where our DFT code's match a calculation with all the electrons."}, "notes": ["A Bader charge is not an oxidation state: in a salt it's usually smaller, and in an alloy it also counts how the atoms share the space.", "Our own script averages the atoms' charges, and gives any maximum of the density on a bond between two like atoms of a non-metal or metalloid to those atoms.", "The values leave out spin–orbit coupling.", "The remaining notes are on the crystal's structure and ground state.", "The gap in r²SCAN+rVV10 is typically 20 to 30% too narrow, by our tests.", "With spin–orbit coupling a gap in r²SCAN+rVV10 is usually too narrow, so it needn't be nearer the real one than the gap without."], "structure": {"cell": {"a": 6.121, "c": 22.935}, "sites": [["K", "3a", 0, 0, 0], ["K", "6c", 0, 0, 0.4163], ["Ag", "9d", 0.5, 0, 0.5], ["Bi", "6c", 0, 0, 0.2616]], "relaxed_in": "r²SCAN+rVV10", "starting_structure": "a calculated one, made by putting other elements into a structure from the Materials Project or the Crystallography Open Database and relaxing it with the learned potential PET-OMat"}, "values": {"mean_charges_e": {"K": 0.75, "Ag": -0.23, "Bi": -0.78}, "mean_basin_volumes_Å3": {"K": 23.0, "Ag": 27.9, "Bi": 47.7}}, "ground_state": {"method": "r²SCAN+rVV10", "program": "our DFT code", "energy_above_hull_meV_per_atom": 6, "magnetic_order": "none"}, "run_times": {"this_property": ["Our DFT code, r²SCAN+rVV10 single point with Bader charges (8 atoms, 196 k-points): 43 s on 4 vCPUs (Intel Xeon)."]}}